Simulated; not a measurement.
{"material": "amorphous In₁₁Se₅₀Te₃₉", "family": "infrared chalcogenide glasses", "design": {"base": "Se", "second": "In", "second_percent": 11, "third": "Te", "third_percent": 39, "fourth": null, "fourth_percent": 0}, "nominal_atomic_percent": {"In": 11.0, "Se": 50.0, "Te": 39.0}, "method": "One cell of this glass. A learned potential (a NEP) made a melt of about 100 atoms at 1400 K. The DFT code then cooled it on r²SCAN+rVV10's own forces, from 1200 to 300 K at 14 K/ps under 0.3 GPa, at Γ, with large-core PAW datasets, a cutoff of 300 eV, a smearing of 0.15 eV, steps of 10 fs and a loose convergence of the electrons. It then relaxed the atoms and the volume at 0 K, with its usual datasets. One cell's values scatter about the glass's. The load was chosen to bring six trial glasses near their measured densities when a learned potential cooled them. So fast a quench leaves more disorder than a real glass has, and the composition may really crystallise or unmix. The DFT code calculated the cells in r²SCAN+rVV10 at Γ, without spin. A cell counts as relaxed if no force is over 0.15 eV/Å. A learned potential proposes how the ions follow a strain or a field, and directions in which it slides are pinned. That can leave one cell's modulus a fifth too high. The moduli are Voigt's averages, an upper bound. Neighbours are counted within 0.4 Å of the sum of their covalent radii but not across four-membered rings, and their means are over the atoms. The mean bond length averages each kind of bond's median. The formation energy is from the elements' crystals, in the same build and at the same cutoff but on their own k-meshes, with no correction. The electrons' responses are plain r²SCAN's. ε∞ and the Born charges are by perturbation theory, on a shifted 2×2×2 mesh. The spectrum is the DFT code's, of independent electrons on a 2×2×2 mesh, with the empty bands raised by HSE06's shift. Tauc's line is fitted where α is 100,000 to 400,000 per cm. The index is at 1550 nm, from that spectrum alone. The index leaves out the defects' absorption, below the Tauc gap or under 0.25 eV in r²SCAN. From that cut up to the foot of the range of Tauc's fit, or to 0.2 eV above the cut if that is higher, ε₂ is capped by a curve of Tauc's form, (1 − cut/E)², which is scaled to meet the spectrum there, so that ε₂ falls to zero with no step. That shape is a choice. The cut, and the share of ε₂ that the cap keeps, are the whole glass's. A nearly gapless cell's index can be a fifth from the others'. In plain r²SCAN this cell's gap is 0.84 eV at Γ, but 0.74 eV on the spectrum's mesh, so a gap at Γ overstates its band gap.", "check_against_measurements": "None of these values has been checked against measurements.", "atoms_in_the_cell": {"In": 12, "Se": 51, "Te": 40}, "density_g_per_cm3": 5.29, "youngs_modulus_gpa": null, "mean_coordination": 2.447, "mean_bond_length_angstrom": 2.639, "formation_energy_ev_per_atom": -0.098, "static_dielectric_constant": 23.923, "refractive_index": 3.548, "tauc_gap_ev": 0.999, "bulk_modulus_gpa": null, "shear_modulus_gpa": null, "electronic_dielectric_constant": 12.056, "hse06_gap_between_levels_at_gamma_ev": 1.206, "failures": [], "structure_relaxed_by_dft": {"cubic_cell_side_angstrom": 14.887, "positions_angstrom": {"In": [[10.268, 4.988, 12.745], [6.867, 0.668, 10.585], [2.978, 12.737, 0.383], [4.445, 12.267, 11.575], [7.422, 5.932, 0.369], [5.365, 5.294, 7.667], [13.189, 6.433, 9.527], [2.113, 13.392, 4.45], [8.921, 3.567, 8.716], [6.606, 14.226, 14.462], [4.0, 14.251, 7.805], [8.192, 6.027, 5.422]], "Se": [[2.69, 0.14, 9.855], [4.053, 12.4, 5.996], [13.489, 0.582, 13.12], [0.725, 8.019, 7.671], [3.304, 3.371, 7.467], [5.14, 7.172, 0.551], [1.086, 6.768, 12.053], [4.559, 6.356, 13.268], [13.439, 0.933, 4.977], [7.058, 8.406, 5.44], [2.968, 14.474, 2.259], [5.021, 2.385, 11.454], [1.714, 0.785, 5.66], [0.345, 8.525, 0.44], [11.278, 3.54, 14.682], [0.145, 11.75, 4.101], [8.287, 14.673, 12.603], [2.145, 11.395, 10.734], [4.828, 7.894, 7.345], [11.495, 6.726, 7.594], [7.964, 13.675, 4.933], [9.029, 13.65, 8.929], [0.472, 0.946, 9.431], [10.651, 9.011, 12.45], [7.91, 5.889, 8.211], [0.469, 4.98, 8.983], [5.816, 13.308, 9.568], [3.684, 10.258, 0.687], [8.497, 6.828, 13.04], [8.567, 6.706, 2.549], [6.365, 0.971, 1.847], [3.531, 2.679, 0.245], [7.207, 3.449, 14.509], [11.442, 3.421, 8.085], [5.636, 10.164, 12.542], [4.169, 14.156, 13.405], [12.567, 5.248, 11.676], [11.878, 14.754, 3.625], [7.284, 1.667, 8.156], [6.952, 12.141, 1.056], [14.795, 2.309, 1.396], [4.109, 5.365, 10.095], [8.99, 3.118, 11.327], [0.237, 11.975, 7.99], [12.746, 10.026, 11.973], [6.199, 4.204, 5.272], [12.317, 10.226, 0.886], [10.134, 4.337, 5.197], [0.743, 7.275, 3.862], [13.635, 3.129, 4.034], [14.225, 8.855, 9.451]], "Te": [[5.047, 5.066, 3.095], [8.329, 10.687, 14.323], [5.875, 9.184, 10.172], [0.05, 13.699, 11.942], [0.381, 12.08, 14.263], [2.366, 4.99, 13.545], [4.21, 1.472, 5.828], [12.565, 8.767, 6.575], [1.848, 10.358, 7.005], [6.977, 8.808, 2.918], [10.478, 4.288, 2.658], [12.128, 12.366, 10.909], [10.175, 11.718, 1.261], [3.463, 7.773, 9.61], [12.027, 1.609, 9.787], [13.287, 13.489, 1.781], [8.723, 1.238, 5.031], [2.026, 4.859, 5.683], [11.329, 14.409, 8.154], [13.79, 7.28, 13.523], [3.714, 10.576, 3.224], [5.652, 13.979, 3.811], [12.445, 6.432, 2.721], [1.455, 6.31, 1.454], [8.913, 1.265, 2.264], [9.36, 11.72, 10.677], [10.453, 10.762, 6.886], [11.141, 8.139, 0.096], [14.366, 4.057, 6.405], [13.754, 4.484, 0.314], [9.124, 9.515, 8.874], [11.618, 13.91, 14.527], [3.082, 8.194, 4.438], [6.625, 4.231, 12.137], [13.465, 12.445, 5.945], [1.492, 9.915, 12.732], [1.252, 1.53, 14.223], [0.539, 3.108, 10.771], [11.067, 8.368, 4.219], [2.755, 3.496, 2.636]]}}, "notes_on_the_results": {"why_null": "Values of youngs_modulus_gpa, bulk_modulus_gpa and shear_modulus_gpa that aren't known to be sound are left out."}, "run_times": ["melt and quench on a learned NEP in LAMMPS, and an anneal on PET-MAD-S 1.6, of which only 4 hot melts are used here, 6 runs (97 to 103 atoms): 929 to 1,430 s each on 4 vCPUs (AMD EPYC).", "r²SCAN+rVV10 dynamics in the DFT code, for one of a quench's four stages, 16 runs (97 to 103 atoms): 185 to 295 s each on one H100.", "r²SCAN+rVV10 relaxation, 4 runs (97 to 103 atoms): 153 to 240 s each on 8 vCPUs (Intel Xeon).", "r²SCAN optical spectrum and HSE06 levels in the DFT code, 4 runs (97 to 103 atoms): 325 to 616 s each on 16 vCPUs (Intel Xeon).", "r²SCAN+rVV10 elastic constants in the DFT code, with the ions' moves proposed by the learned potential PET-MAD-S 1.6, 4 runs (97 to 103 atoms): 181 to 354 s each on 16 vCPUs (AMD EPYC).", "r²SCAN response to a field in the DFT code, 4 runs (97 to 103 atoms): 23 to 28 s each on one H100.", "r²SCAN+rVV10 force constants in the DFT code, along moves proposed by the learned potential PET-MAD-S 1.6, 4 runs (97 to 103 atoms): 164 to 191 s each on 16 vCPUs (AMD EPYC, Intel Xeon)."]}